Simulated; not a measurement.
{"formula": "NaEuAs2O7", "space_group": "C2", "property": "Mössbauer parameters", "of": {"nucleus": "151Eu"}, "method": {"name": "r²SCAN", "program": "dft", "known_error": "In our tests its isomer shifts missed 26 measured ones by 1.3 mm/s on average, of a range of 14."}, "notes": ["The parameters are for atoms at rest. Velocities are for the γ ray of 21.54 keV. The coupling is eQVzz, for the ground level's tabulated quadrupole moment Q of +903 mb (Stone, IAEA, INDC(NDS)-0833, 2021).", "The isomer shift is against EuF₃, from the density at the nucleus by a straight line that is fitted to the measured shifts of 26 sites. It spreads the shifts of Eu(II) about half as widely again as they are measured. For Eu(III) it has held only in oxides and a fluoride. Beside Cl and Br, r²SCAN left that ion partly divalent, and its shift 4 mm/s too low. We haven't compared this nucleus's calculated couplings with measured ones.", "Spin–orbit coupling is left out, which can move the gradients at and beside Eu. In our tests it moved some heavy elements' by next to nothing, and Bi's in Bi₂Se₃ by over half.", "The gradients are those of the magnetic state, whose order, uneven filling of the orbitals or slight distortion can give a site a gradient or an asymmetry that the structure's symmetry forbids.", "The line was fitted to shifts from −13.6 to +0.8 mm/s, so one outside that range may be further off.", "The remaining notes are on the crystal's structure and ground state.", "r²SCAN puts Eu's filled 4f levels too high, which narrows the gap of a compound of divalent Eu or closes it, and its volume can be 5% too small. It also binds trivalent Eu too weakly, by about 0.6 eV for each Eu atom beyond its usual error, in our test against measurement.", "Beside the open 4f shell of trivalent Ce, Eu or Yb, the gap in r²SCAN usually opens at the 4f levels, and was 4 to 8 times too narrow in our tests on five oxides.", "r²SCAN can choose the wrong magnetic order, or give one to a crystal that really has none."], "caution": "The crystal's structure or ground state is in some doubt; see the notes after the results.", "values": {"sites": {"Eu": {"isomer_shift_mm_per_s": 2.1, "quadrupole_coupling_mm_per_s": null}}}, "structure": {"cell": {"a": 7.144, "b": 9.36, "c": 5.017, "beta": 102.62}, "sites": [["Na", "2a", 0, 0, 0], ["Eu", "2a", 0, 0.6159, 0], ["As", "4c", 0.213, 0.2902, 0.4159], ["O", "2b", 0, 0.2305, 0.5], ["O", "4c", 0.1281, 0.8036, 0.2871], ["O", "4c", 0.1828, 0.4452, 0.2497], ["O", "4c", 0.2519, 0.1539, 0.219]], "relaxed_in": "r²SCAN", "starting_structure": "a calculated one from the Alexandria database"}, "ground_state": {"method": "r²SCAN", "program": "dft", "energy_above_hull_meV_per_atom": 27, "magnetic_order": "ferromagnetic", "kind_of_order_is_decided_in_this_method": false}, "notes_on_the_results": {"notes": ["At Eu the calculation gives a quadrupole coupling eQVzz of +8.20 mm/s, from Vzz = +6.52 at 54° to its shortest bond (to O) and η = 0.48, with Vzz in 10²¹ V/m².", "No quadrupole coupling is given as a value, since the f shell isn't half full, and this calculation can't be relied on for which of its orbitals are filled.", "No hyperfine field is given, since in our tests at Eu and Gd its contact part was 3 to 8 times the whole measured field.", "The remaining notes are on the crystal's structure and ground state.", "Its Eu has a moment of about 6 μB, which marks it as trivalent, or nearly so. The real trivalent ion has no moment in its ground state, since its orbital moment, which is left out here, cancels its spin. r²SCAN also puts its one empty majority-spin 4f level at or just above the Fermi level, which closes any real gap or makes it far too narrow.", "The magnetic order is undecided, since the lowest states are too close to rank with confidence.", "The gap depends on the order: in r²SCAN and on the same k-points, another state, with opposed spins and no net moment, has a gap that is 0.08 eV wider."]}, "run_times": {"this_property": ["r²SCAN single point with electric field gradients (11 atoms, 288 k-points, spin-polarised): 89 s on 16 vCPUs (Intel Xeon)."]}}